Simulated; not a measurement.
{"formula": "HgMnO3", "space_group": "P-1", "property": "refractive index and optical absorption", "method": {"name": "r²SCAN+U by independent particles, moved to HSE06's gap, without excitons, local fields, phonons or spin–orbit coupling", "program": "dft", "known_error": "We have no test on magnets, and in our tests on 54 other crystals with direct gaps over 1.2 eV, it missed the refractive index measured below the gap by 3% on average."}, "notes": ["In a magnet one shift for all transitions is crude, and those within an ion's own shell, which colour many such crystals, are missing. If p, d or f levels of Hg form a band edge, spin–orbit coupling mixes them, which can brighten a weak or forbidden transition, though not one that parity forbids, and can shrink the spread between polarisations.", "The onsets share the error of HSE06's gap. In our tests on 44 magnetic insulators of 3d metals, HSE06 missed the measured gap, mostly an edge of absorption, by 0.7 eV on average, and was usually too wide.", "The remaining notes are on the crystal's structure and ground state.", "In our tests on oxides, the gap in r²SCAN with a U missed measured ones by 0.5 eV on average, and was about as often too wide as too narrow.", "r²SCAN+U can choose the wrong magnetic order, or give one to a crystal that really has none."], "values": {"refractive_index_at_long_wavelengths": 2.61, "electronic_permittivity": 6.82, "refractive_index_at_589_nm": 2.86, "refractive_index_at_589_nm_by_polarisation": {"at 31° from a": 2.81, "at 18° from c": 2.88, "at 21° from b": 2.9}, "birefringence_at_long_wavelengths": 0.078, "birefringence_at_589_nm": 0.091, "abbe_number": null, "onset_of_direct_absorption_at_1_per_μm_eV": 2.67, "onset_above_band_gap_eV": 0.14, "onset_of_direct_absorption_at_10_per_μm_eV": 3.0, "direct_absorption_at_589_nm_per_μm": 0, "efficiency_of_an_ideal_solar_cell_0.5_μm_thick_by_direct_absorption_percent": 8.6}, "structure": {"cell": {"a": 5.125, "b": 5.136, "c": 5.844, "alpha": 96.1, "beta": 109.5, "gamma": 119.09}, "sites": [["Hg", "2i", 0.2337, 0.1393, 0.3915], ["Mn", "2i", 0.3262, 0.6669, 0.9911], ["O", "2i", 0.1225, 0.6905, 0.2034], ["O", "2i", 0.2741, 0.93, 0.807], ["O", "2i", 0.488, 0.5184, 0.7893]], "relaxed_in": "r²SCAN+U (U = 1.7 eV on Mn)", "starting_structure": "a calculated one from the Open Quantum Materials Database"}, "ground_state": {"method": "r²SCAN+U", "program": "dft", "energy_above_hull_meV_per_atom": 44, "magnetic_order": "antiferromagnetic"}, "notes_on_the_results": {"notes": ["Every transition is moved up by 0.99 eV, which makes the least direct gap 2.66 eV, as in HSE06. The band gap in HSE06 is 2.53 eV, and without phonons nothing is absorbed between the two.", "The transition across r²SCAN+U's least direct gap is weak: its Kane energy 2|p|²/m is 0.18 eV, as a mean over polarisations. The first transition at that point whose mean Kane energy is 1 eV or more lies 1.26 eV higher.", "Some polarisation reaches 1 per μm at 2.66 eV, and at 2.88 eV all of them do, a spread of 0.22 eV. The first polarisation lies at 40° from b and the last at 55° from b, 89° apart.", "Up to 10 eV, the mean ε₂, smoothed by 0.1 eV, has a peak of 9.6 at 5.1 eV.", "The mean index rises by 0.2860 from 656 to 486 nm, for an Abbe number of 6.5, which doesn't count, since the crystal absorbs at or near those wavelengths.", "Sunlight (AM1.5G) offers 5.9 mA/cm² above the band gap of 2.53 eV, of which a film 500 nm thick on a mirror, with no reflection at its front, absorbs 4.2 by direct transitions. With only the radiative loss of a perfect absorber with that gap, a film's efficiency would be 8.6%.", "The remaining notes are on the crystal's structure and ground state.", "The crystal's relaxation began in space group R-3 with 10 atoms in the primitive cell, and didn't keep that symmetry."]}, "run_times": {"this_property": ["HSE06 single point with band energies (20 atoms, 32 k-points, bands at 3 k-points, spin-polarised): 34 s on 16 vCPUs (AMD EPYC).", "r²SCAN+U single point with independent-particle optics (20 atoms, 200 k-points, 181 bands, k·p interpolation between the k-points, spin-polarised): 4.5 min on 16 vCPUs (Intel Xeon).", "r²SCAN+U single point with independent-particle optics (20 atoms, 200 k-points, 1 k-point for the optics, 48 empty bands, spin-polarised): 45 s on 16 vCPUs (AMD EPYC).", "Together these used 93 vCPU-minutes."]}}